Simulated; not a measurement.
{"formula": "CaMg2Au2Zn2", "space_group": "R-3m", "property": "optical response and colour of a metal", "method": {"name": "r²SCAN", "program": "dft", "known_error": "In our tests on 21 metals, its reflectance near 633 nm missed the measured one by 4 percentage points in the median, but by 19 to 28 in copper, TiN and AuAl₂, and in an earlier test by 38 in VN."}, "notes": ["The spectrum is that of independent particles, without local fields or spin–orbit coupling. The free electrons' damping isn't calculated, but taken as 0.1 eV. The transitions between bands are smeared by 0.1 eV, and their lifetimes, which would smooth peaks and dips, are left out.", "A reflectance is a flat surface's at normal incidence, and the colour is that of its mirror reflection in daylight. They and ε are means over polarisations. The film is free-standing and has that mean ε, and the sunlight is AM1.5G. The sphere is far smaller than the wavelength, and a value for a range is a mean over photon energy. The dip is the lowest clear local minimum from 390 to 750 nm, and its place is only rough.", "r²SCAN puts the filled d bands of Au too high, so any transitions from them begin too low, in a true metal by some tenths of an eV.", "The lowest plasmon is taken as the first energy at which ε₁ rises through zero with an ε₂ under 2, or under 5 if that zero is sharp. The strongest peak of energy loss can lie far higher. Over 8 eV ε₁ often grazes zero, so the plasmon can be many eV wide, and another zero could have counted. Its energy hasn't been tested against measurement."], "structure": {"cell": {"a": 4.488, "c": 24.463}, "sites": [["Ca", "3a", 0, 0, 0], ["Mg", "6c", 0, 0, 0.1329], ["Au", "6c", 0, 0, 0.2465], ["Zn", "6c", 0, 0, 0.4135]], "relaxed_in": "r²SCAN", "starting_structure": "a calculated one from the Alexandria database"}, "values": {"unscreened_plasma_energy_of_free_electrons_eV": 6.21, "least_unscreened_plasma_energy_over_polarisations_eV": 4.76, "polarisation_of_plasmon_and_onset": "across c", "lowest_plasmon_eV": 9.18, "interband_onset_eV": null, "reflectance_percent": {"450 nm": 49, "550 nm": 75, "633 nm": 77, "650 nm": 78}, "permittivity_at_633_nm": {"ε1": -14, "ε2": 7.4}, "dip_in_reflectance": {"wavelength_nm": 460, "reflectance_percent": 47}, "interband_ε2": {"0.5 eV": 66, "0.75 eV": 31, "1 eV": 25, "1.25 eV": 24, "1.5 eV": 15, "2 eV": 6.7, "3 eV": 7.6, "5 eV": 5.6}, "plasmonic_quality_−ε1/ε2_at_633_nm": 1.9, "colour_CIELAB": {"L*": 89, "a*": -4, "b*": 21, "C*": 21}, "sunlight_absorbed_by_an_opaque_piece_percent": 25, "daylight_through_a_10_nm_film_percent": 47, "width_of_hyperbolic_range_eV": 0.0, "absorption_of_a_small_sphere_in_water_um2_per_um3": {"400 to 700 nm": 30, "700 to 1350 nm": 3.4}, "mean_interband_ε2_from_800_to_2500_nm": 29}, "ground_state": {"method": "r²SCAN", "program": "dft", "energy_above_hull_meV_per_atom": 28, "magnetic_order": "none"}, "notes_on_the_results": {"notes": ["The free electrons' plasma energy is 6.21 eV (6.8 across c and 4.8 along c). The plasmon is given for light polarised across c, where the crystal conducts best. With the transitions between bands, the lowest plasmon lies at 9.18 eV, where that polarisation's ε₁ rises through zero and ε₂, with the free electrons' part, is 1.3.", "Up to 8 eV, the mean ε₂ of the transitions between bands has local peaks of 7.6 at 3.0 eV and 5.6 at 5.0 eV. For light polarised across c, the ε₂ of the transitions between bands is already over 1 at 0.3 eV, the lowest energy that is looked at, so no onset is given. A clear window, in which it stays under 1 just above the plasmon, is looked for only where the plasmon lies under 5 eV.", "At 633 nm, by axis, ε is −17 + 6.5i across c and −7.1 + 9.3i along c. Depending on the polarisation, it reflects 85% across c and 61% along c, a contrast of 24 points.", "Between 0.5 and 5 eV, a small sphere of it in water absorbs with its most prominent peak at 4.00 eV, where its cross-section for each volume is 115 μm² per μm³ and ε is −2.9 + 3.0i for the polarisation that absorbs most. The sphere's plasmon needs ε₁ near −3.5 and a small ε₂.", "From 4.32 eV to 4.99 eV, ε₁ is negative for one polarisation and positive for another, and that is the widest of several such stretches. But to count as hyperbolic it has to be larger in size than ε₂ in both, and no such range is 0.05 eV wide. Within that stretch it comes nearest at 4.45 eV, where ε is −0.75 + 3.6i across c and 0.78 + 3.8i along c."]}, "run_times": {"this_property": ["r²SCAN single point with independent-particle optics (7 atoms, 500 k-points, 94 bands, k·p interpolation between the k-points): 60 s on 4 vCPUs (AMD EPYC)."]}}